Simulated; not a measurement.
{"formula": "InAl3As4", "space_group": "P-43m", "property": "a dopant's or impurity's charge states, levels and formation energy", "of": {"defect": "Ga on In's site"}, "series": ["Guests on In's site in InAl3As4 (P-43m)", "Ga on In's site in different crystals"], "results": {"r²SCAN": {"method": {"name": "r²SCAN supercell at one k-point, searched from several starting structures in PBEsol, corrected for its size, and set against HSE06's band edges, with the energies of the states that are stable or nearly so from a larger supercell of 96 atoms", "program": "VASP 6.6.1 for the supercells and the alignment of the band edges, and our DFT code for the host's permittivities, gap in HSE06 and competing phases, with our own scripts for the search, the relaxations and the size correction", "known_error": "As it's run here, against 16 measured levels of s and p elements on a site (12 in Si or Ge), this method was 0.09 eV off on average, or 7% of the gap (34% at worst), where guessing mid-gap is 31% off. That passed our mark. It gave no value for 2 more. The tests of the method as it's run here weren't blind: the calculation, and our rules for which values count, were refined after results on those cases had been seen, though nothing was fitted to them. Formation energies were checked only for 8 interstitial 3d metals in Si, and were 0.43 eV (16%) from measured ones on average, and mostly too low.", "formation_energies": "They are VASP's, all lowered by 0.01 eV, which is our DFT code's difference from it on single points at a charge of 0, each with its own elements. That is because VASP's PAW files here are lighter."}, "values": {"host_band_gap_in_HSE06_eV": 2.15, "stable_charges": [0], "transition_levels": [], "formation_energy_with_fermi_level_at_valence_band_top_eV": {"0": -0.06}, "formation_energy_with_fermi_level_in_mid_gap_eV": -0.06, "growth_for_these_energies": {"favours_the_defect": "most", "chemical_potentials_from_elements_at_0_K_eV": {"Ga": -0.9, "In": -0.78}, "in_equilibrium_with": ["the phases into which the crystal would decompose, in its place", "solid InAs from the Materials Project", "solid GaAs from the Materials Project"]}}, "bader_charges": {"method": "Bader's partition of r²SCAN's density in our DFT code, on VASP's structures and spins, in units of e. They are usually much smaller than formal charges.", "by_the_cell's_charge": {"0": {"guest": 0.78, "atom_that_it_replaces": 0.83, "nearest_neighbours": [{"element": "As", "count": 4, "mean_charge": -1.75, "in_the_perfect_crystal": -1.78}]}}}, "second_code": {"method": "Our DFT code repeated the stable states in r²SCAN as single points on VASP's structures and spins, with its own PAW files and its own energies of the elements. It then searched each for a lower electronic state, with the spin free and the atoms held. The structures, the band edges, any change in a larger supercell and any hydrogen-like estimate are taken from the first calculation, so those aren't checked.", "formation_energy_from_the_elements_in_mid_gap": {"VASP_eV": -0.17, "dft_eV": -0.18, "difference_as_percent": -4.6}, "search_by_charge": {"0": "It found no state more than 0.05 eV lower."}}}, "HSE06": {"method": {"name": "HSE06 supercell at one k-point, with the atoms relaxed from where r²SCAN left them after a search in PBEsol, and corrected for its size, with r²SCAN's changes of energy in a larger supercell of 96 atoms", "program": "Our DFT code, after the semilocal runs in VASP 6.6.1, with our own scripts for the search, the relaxations and the size correction", "known_error": "As it's run here, against 18 measured levels of s and p elements on a site (13 in Si or Ge), this method was 0.08 eV off on average, or 9% of the gap (36% at worst), and mostly too high, where guessing mid-gap is 32% off. That passed our mark. The tests of the method as it's run here weren't blind: the calculation, and our rules for which values count, were refined after results on those cases had been seen, though nothing was fitted to them."}, "values": {"host_band_gap_eV": 2.15, "stable_charges": [0], "transition_levels": []}}, "DD-RSH-CAM": {"method": {"name": "DD-RSH-CAM supercell at one k-point, with the atoms relaxed from where r²SCAN left them after a search in PBEsol, and corrected for its size, with r²SCAN's changes of energy in a larger supercell of 96 atoms", "program": "Our DFT code, after the semilocal runs in VASP 6.6.1, with our own scripts for the search, the relaxations and the size correction", "known_error": "As it's run here, against 16 measured levels of s and p elements on a site (13 in Si or Ge), this method was 0.10 eV off on average, or 10% of the gap (42% at worst), and mostly too high, where guessing mid-gap is 31% off. That passed our mark. It gave no value for 2 more. The tests of the method as it's run here weren't blind: the calculation, and our rules for which values count, were refined after results on those cases had been seen, though nothing was fitted to them."}, "values": {"host_band_gap_eV": 2.26, "stable_charges": [0], "transition_levels": []}}}, "agreement": "The functionals r²SCAN, HSE06 and DD-RSH-CAM agree that this defect stays neutral, with no donor or acceptor level. These results aren't independent: the hybrids start from r²SCAN's structures and spins, or from each other's, and try no other charge, and r²SCAN takes HSE06's band edges.", "formation_energy_from_the_elements_in_mid_gap": {"about": "The guest comes from its element at 0 K, and any atom that it replaces returns to its own, so no compound limits their chemical potentials. The Fermi level is in the middle of HSE06's gap, and each method has its own lowest charge there. The elements have r²SCAN's structures and magnetic orders in each method, but for weak moments and moves worth under 0.05 eV, and any change that r²SCAN found in a larger supercell is added in each. Unless it's noted otherwise, the r²SCAN and rev-vdW-DF2 values are VASP's, shifted by our DFT code's difference from it on single points in r²SCAN. The HSE06 value comes from the same code and supercells as its levels, with no dispersion forces. The rev-vdW-DF2 value comes from single points in VASP on r²SCAN's structures and spins, at each charge within 0.5 eV of the lowest in r²SCAN. HSE06's and rev-vdW-DF2's formation energies haven't been checked against measurements.", "r²SCAN": {"program": "VASP, shifted towards our DFT code", "charge": 0, "energy_eV": -0.18}, "HSE06": {"program": "our DFT code", "charge": 0, "energy_eV": -0.28, "by_charge_with_fermi_level_at_valence_band_top_eV": {"0": -0.28}}, "rev-vdW-DF2": {"program": "VASP, shifted towards our DFT code", "charge": 0, "energy_eV": -0.4}, "agreement": {"on_the_sign": "they agree", "spread_eV": 0.22, "spread_as_percent_of_the_mean_size": 77}}, "explaining_quantities": {"about": "These are for the first supercell, and the charges that came out stable, except those whose energy is only an estimate. Each functional relaxes from the last one's structure, and stops once it's predicted to gain under 8 meV more (16 in r²SCAN, after its first step), so distances may be a few hundredths of an Å off its own minimum, or still the last one's. One k-point can split bonds that should be equal, by as much as 6% for a soft centre in a narrow gap, and so a splitting of that size doesn't show a real distortion. A guest's move off its site may be false too. Orbitals are Kohn–Sham ones at the supercell's one k-point, which misses the band edges, and count from that functional's own valence-band top with no correction for the cell's charge, so they aren't transition levels. The nearest atoms needn't all be bonded.", "host_band_edges_on_r²SCAN's_structure_with_the_mean_potentials_aligned": {"r²SCAN": {"valence_band_top_eV": 0.0, "conduction_band_bottom_eV": 1.87}, "HSE06": {"valence_band_top_eV": -0.21, "conduction_band_bottom_eV": 1.94}}, "host_static_permittivity_in_r²SCAN_principal_values": [11.2, 11.2, 11.2], "r²SCAN": {"moments_and_shares": "within VASP's atomic spheres", "nearest_atoms_of_the_replaced_atom_Å": {"As": [2.61, 2.61, 2.61, 2.61]}, "by_charge": {"0": {"no_atom_moved_in_this_functional": true, "nearest_atoms_Å": {"As": [2.47, 2.47, 2.47, 2.47]}, "guest_off_its_site_Å": 0.01, "largest_move_of_a_host_atom_Å": 0.15, "the_cell's_moment_μB": 0, "highest_filled_orbital": {"eV": -0.44, "percent_on_the_guest": 1}, "lowest_empty_orbital": {"eV": 2.23, "percent_on_the_guest": 10}}}}, "HSE06": {"moments_and_shares": "Hirshfeld's and Voronoi's, in our DFT code", "nearest_atoms_of_the_replaced_atom_Å": {"As": [2.6, 2.6, 2.6, 2.6]}, "by_charge": {"0": {"nearest_atoms_Å": {"As": [2.47, 2.47, 2.47, 2.47]}, "guest_off_its_site_Å": 0.0, "largest_move_of_a_host_atom_Å": 0.13, "the_cell's_moment_μB": 0, "highest_filled_orbital": {"eV": -0.48, "percent_on_the_guest": 1}, "lowest_empty_orbital": {"eV": 2.53, "percent_on_the_guest": 3}}}}, "DD-RSH-CAM": {"moments_and_shares": "Hirshfeld's and Voronoi's, in our DFT code", "nearest_atoms_of_the_replaced_atom_Å": {"As": [2.61, 2.61, 2.61, 2.61]}, "by_charge": {"0": {"no_atom_moved_in_this_functional": true, "nearest_atoms_Å": {"As": [2.47, 2.47, 2.47, 2.47]}, "guest_off_its_site_Å": 0.01, "largest_move_of_a_host_atom_Å": 0.15, "the_cell's_moment_μB": 0, "highest_filled_orbital": {"eV": -0.48, "percent_on_the_guest": 1}, "lowest_empty_orbital": {"eV": 2.63, "percent_on_the_guest": 3}}}}}, "structure": {"host": {"relaxed_in": "r²SCAN", "relaxed_by": "our DFT code", "cell": {"a": 5.781}, "sites": [["In", "1a", 0, 0, 0], ["Al", "3c", 0, 0.5, 0.5], ["As", "4e", 0.2605, 0.2605, 0.2605]], "starting_structure": "an ordered model of a disordered alloy, made by putting other elements into a structure from the Materials Project or the Crystallography Open Database and relaxing it with the learned potential PET-OMat"}, "defect_in_r²SCAN": {"supercell_vectors_Å": [[-5.781, -5.781, 5.781], [-5.781, 5.781, 5.781], [-5.781, 0.0, -11.561]], "the_16_nearest_atoms_from_the_guest_by_charge_Å": {"0": [["As", 1.43, 1.42, 1.42], ["As", -1.42, -1.43, 1.42], ["As", -1.42, 1.42, -1.43], ["As", 1.43, -1.42, -1.42], ["Al", 0.0, 2.86, 2.86], ["Al", -2.86, 2.86, 0.01], ["Al", -2.86, -0.01, -2.86], ["Al", 0.01, 2.86, -2.87], ["Al", 0.0, -2.86, -2.86], ["Al", -2.86, -2.87, -0.01], ["Al", 2.87, -0.01, 2.86], ["Al", 2.87, 2.86, -0.01], ["Al", -2.86, 0.0, 2.87], ["Al", 0.01, -2.87, 2.86], ["Al", 2.87, -2.87, 0.0], ["Al", 2.87, 0.0, -2.88]]}}}, "notes": {"on all the methods": ["Charges from +2 to −2 were calculated, in a supercell of 48 atoms whose images lie 10.0 Å apart. There, at one mean-value k-point, away from Γ, VASP relaxed 20 defect structures with PBEsol, and then, with r²SCAN, the best at each charge that the defect held. A relaxation stops, often at its first step in the second functional, once it is predicted to gain under 4 meV more in the first or 8 meV in the second (16 after its first step), and that gain is counted. One that runs out of steps may have up to 50 meV left. The size correction (after Kumagai and Oba) uses a static permittivity of 11.2. Of the structures in PBEsol, 4 began from random distortions, at a charge of 0. Where PBEsol left other forms near the best there, the lowest few were relaxed in r²SCAN too. Last, one in PBEsol began from the best structure of a nearby charge. That stage found no clearly lower state that is counted.", "An electron that might trap itself beside it wasn't sought.", "Only the nearest neighbours are listed, so longer bonds may be left out.", "Every value leaves out spin–orbit coupling, which in r²SCAN narrows the host's gap by 0.10 eV (5%).", "The host was relaxed with its symmetry kept. On a coarser k-mesh that both codes took, VASP's gap with the supercell's PAW files differs from our DFT code's in HSE06 by +0.001 eV (+0.0%), and in DD-RSH-CAM by +0.015 eV (+0.7%).", "DD-RSH-CAM's share of exact exchange comes from the electronic permittivity in r²SCAN, and wasn't made self-consistent. Fitted to the screening in the random-phase approximation on r²SCAN's bands, its inverse range is 1.19 Å⁻¹.", "The search can still miss a lower structure. In 91 settled defects of a random sample, twelve further random starting structures at each charge that they held lowered the least energy at some Fermi level by over 0.1 eV in 11, in r²SCAN's first supercell. The median of those falls was 0.4 eV (17% of the gap), and the largest 1.9 eV. Counting unstable charges too, 27 of 424 states fell by over 0.1 eV. This record's values include no such further random structures.", "To scale any error here, 0.1 eV is 4.6% of this crystal's gap in HSE06. The tests and other runs of ours that the methods' notes cite mostly used earlier builds of the programs."], "on r²SCAN": ["Aligned by the mean electrostatic potential, HSE06's valence-band top lies 0.21 eV below r²SCAN's, and its conduction-band bottom 0.07 eV above r²SCAN's, whose gap is 1.87 eV with the supercell's settings. Unless it is said below, a deep level stays put while those edges move, so its depth changes by that edge's shift.", "With r²SCAN, VASP also relaxed the states that are stable or nearly so in a larger supercell, of 96 atoms whose images lie 14.2 Å apart, and corrected them likewise. That changed their energies by +0.02 eV at 0. The results include those changes, while the structures are the first cell's. Any other charge takes the change of the nearest one that was repeated. Counting from the valence-band top, the first cell alone gave no level in the gap.", "The defect is neutral at every Fermi level, with no level in the gap.", "At a charge of 0, it has 4 As at 2.47 Å, where In had 4 As at 2.61 Å.", "These energies put the crystal 11 meV per atom above its competing phases of other formulas, which is within the functional's error, so it is taken as level with them, which narrows the chemical potentials' range or fixes them.", "With the Fermi level at the valence-band top, the formation energy is 1.70 eV at a charge of +2. By these runs that charge is never stable, and in a larger cell the defect may not keep it.", "When neutral it costs about nothing, so it mixes freely with the host.", "The chemical potentials rest on energies at 0 K in r²SCAN, by our DFT code, of the elements, the host and any competing phases, each relaxed within its symmetry and searched for lower magnetic states in small cells. Those phases were picked from lists of known and predicted crystals by earlier calculations and learned potentials' estimates, so one may have been missed. Unmeasured cells that seem to be only the host with a little of the guest weren't counted.", "The formation energy depends only on the difference between the two chemical potentials, and other pairs may give the same."], "on HSE06": ["Our DFT code then relaxed the perfect cell and two of the defect's structures in HSE06, on the same lattice. The perfect cell's atoms moved by up to 0.01 Å, which gained 0.00 eV, and the defect's structures were given the same moves beforehand. The valence-band top and the gap of 2.15 eV are HSE06's by our DFT code for the crystal's own cell, whose atoms were relaxed likewise, but on a k-mesh and with its symmetry kept. That hardly changed the gap.", "At each structure's end our DFT code searched for a lower electronic state, with the net spin free. The atoms were held in that search, so it can miss a state that is lower only once they have moved. For the states that count it found none more than 0.03 eV lower.", "With r²SCAN, VASP also relaxed the states that are stable or nearly so in a larger supercell, of 96 atoms whose images lie 14.2 Å apart, and corrected them likewise. That changed their energies by +0.02 eV at 0. HSE06 wasn't run in that cell, and its energies at those charges are given the same changes. Any other charge takes the change of the nearest one that was repeated.", "The defect is neutral at every Fermi level, with no level found in the gap. No positive state was found to be stable in the gap. No negative state was found to be stable in the gap.", "Counting from the valence-band top, the study from r²SCAN's energies, in the same gap, has no level in the gap.", "At a charge of 0, it has 4 As at 2.47 Å, where In had 4 As at 2.60 Å.", "The defect's own relaxation in HSE06 gained 0.02 eV at +2 and 0.00 eV at 0."], "on DD-RSH-CAM": ["Our DFT code then relaxed the perfect cell and two of the defect's structures in DD-RSH-CAM, on the same lattice. The perfect cell's atoms hardly moved. The valence-band top and the gap of 2.26 eV are DD-RSH-CAM's by our DFT code for the crystal's own cell, whose atoms were relaxed likewise, but on a k-mesh and with its symmetry kept. That hardly changed the gap. DD-RSH-CAM's share of exact exchange falls from 100% at short range to 11% at long range, which is the inverse of the crystal's electronic permittivity, and is half way between at 0.4 Å.", "At each structure's end our DFT code searched for a lower electronic state, with the net spin free. The atoms were held in that search, so it can miss a state that is lower only once they have moved. For the states that count it found none more than 0.03 eV lower.", "With r²SCAN, VASP also relaxed the states that are stable or nearly so in a larger supercell, of 96 atoms whose images lie 14.2 Å apart, and corrected them likewise. That changed their energies by +0.02 eV at 0. DD-RSH-CAM wasn't run in that cell, and its energies at those charges are given the same changes. Any other charge takes the change of the nearest one that was repeated.", "The defect is neutral at every Fermi level, with no level found in the gap. No positive state was found to be stable in the gap. No negative state was found to be stable in the gap.", "Counting from the valence-band top, the study from r²SCAN's energies, in HSE06's gap of 2.2 eV, has no level in the gap.", "At a charge of 0, it has 4 As at 2.47 Å, where In had 4 As at 2.61 Å.", "The defect's own relaxation in DD-RSH-CAM gained 0.02 eV at +2 and 0.00 eV at 0."]}, "run_times": ["HSE06 single point, with a search for lower states, in our DFT code (48 atoms): 124 s on 8 vCPUs (AMD EPYC).", "HSE06 relaxation, with a search for lower states, in our DFT code, 3 runs (48 atoms): 80 to 191 s each on 8 vCPUs (AMD EPYC, Intel Xeon).", "HSE06 band edges of the host in our DFT code, 2 runs (8 atoms): 7 to 12 s each on 16 vCPUs (AMD EPYC).", "HSE06 relaxation of the host's own cell in our DFT code (8 atoms): 13 s on 8 vCPUs (AMD EPYC).", "DD-RSH-CAM single point, with a search for lower states, in our DFT code (48 atoms): 121 s on 8 vCPUs (AMD EPYC).", "DD-RSH-CAM relaxation, with a search for lower states, in our DFT code, 3 runs (48 atoms): 56 to 459 s each on 8 vCPUs (AMD EPYC, Intel Xeon).", "DD-RSH-CAM band edges of the host in our DFT code, 2 runs (8 atoms): 8 to 15 s each on 16 vCPUs (AMD EPYC).", "DD-RSH-CAM relaxation of the host's own cell in our DFT code (8 atoms): 19 s on 8 vCPUs (AMD EPYC).", "HSE06 single point of a reference in our DFT code, 2 runs (1 to 4 atoms): 15 to 23 s each on 8 vCPUs (AMD EPYC).", "r²SCAN single point, with a search for lower states, in our DFT code, 2 runs (48 atoms): 37 to 48 s each on 8 vCPUs (AMD EPYC, Intel Xeon).", "r²SCAN single point of a reference in our DFT code, 2 runs (1 to 4 atoms): 3 to 4 s each on 8 vCPUs (AMD EPYC)."]}